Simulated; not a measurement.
{"formula": "Y2Ir3Al9", "space_group": "C2/c", "property": "plasma frequency and Fermi velocity", "method": {"name": "r²SCAN", "program": "The DFT code and BoltzTraP2 26.3.1", "known_error": "In our tests on 28 metals, its plasma frequencies missed the measured ones by 13% in the median and were mostly too high, most of all in the magnets Fe and FeSn, at 1.7 and 2.6 times the measured."}, "notes": ["BoltzTraP2 interpolated the bands from 2557 irreducible k-points. The sums over the Fermi surface are at 300 K, without spin–orbit coupling. The plasma frequency is Drude's, unscreened. All electrons are taken to have one mean free path λ, which isn't calculated. Correlations that make electrons heavier are left out."], "values": {"plasma_frequency_eV": 3.37, "rms_fermi_velocity_1e5_m_per_s": 4.91, "resistivity_times_mean_free_path_1e-16_ohm_m2": 22.6, "lowest_plasma_frequency_eV": 2.26, "highest_plasma_frequency_eV": 3.91, "resistivity_times_mean_free_path_along_best_axis_1e-16_ohm_m2": 17.5, "resistivity_times_mean_free_path_along_worst_axis_1e-16_ohm_m2": 43.6}, "structure": {"cell": {"a": 13.074, "b": 7.508, "c": 10.407, "beta": 114.72}, "sites": [["Y", "8f", 0.1688, 0.0834, 0.2494], ["Ir", "4c", 0.25, 0.25, 0], ["Ir", "8f", 0.0859, 0.2422, 0.5004], ["Al", "4e", 0, 0.3712, 0.25], ["Al", "8f", 0.0591, 0.0844, 0.9265], ["Al", "8f", 0.1003, 0.416, 0.0528], ["Al", "8f", 0.1038, 0.3155, 0.7479], ["Al", "8f", 0.2253, 0.4171, 0.4294]], "relaxed_in": "r²SCAN", "starting_structure": "a calculated one from the Alexandria database"}, "ground_state": {"method": "r²SCAN", "program": "dft", "energy_above_hull_meV_per_atom": 0, "magnetic_order": "none"}, "notes_on_the_results": {"notes": ["The plasma frequency is 3.91 eV along b, 3.71 at 2° from a and 2.26 at 2° from the normal to the ab plane, with a root mean square of 3.37. On their own k-mesh, these sums have 0.30 states per eV and atom at the Fermi level.", "The resistivity times λ is 17.5 × 10⁻¹⁶ Ω m² along b, 18.9 at 2° from a and 43.6 at 2° from the normal to the ab plane, with a harmonic mean of 22.6."]}, "run_times": {"this_property": ["r²SCAN single point with band energies, 12 runs (28 atoms, 108 k-points): from 15 s (bands at 55 k-points) to 2.3 min (bands at 852 k-points) on 16 vCPUs, summing to 14 min.", "BoltzTraP2, band interpolation and Boltzmann transport, 5 runs (28 atoms): from 4 s (7 bands, 55 irreducible k-points) to 37 s (8 bands, 2,557 irreducible k-points) on 4 vCPUs (Intel Xeon), summing to 57 s.", "Together these used 3.8 vCPU-hours."]}}